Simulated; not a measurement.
{"layers_of": "P", "formula": "P", "series": "Only the coverage changes.", "face": "RuAl(100)", "about": "Part of a network of reactions for the thermal atomic layer deposition of RuAl on itself. The slab was cut from the crystal at rev-vdW-DF2's lattice (a = 2.993 Å), and is 8.8 Å thick, with its lowest 57% of atoms held and Al outermost. In rev-vdW-DF2 it had the lowest surface energy of 8 endings of 5 low-index faces that aren't polar, each in its smallest cell, at chemical potentials midway between those of the film's equilibria with its two neighbouring solids. In rev-vdW-DF2's tests of this slab with Cl, CO and an adatom, a finer k-mesh than the energies' moved an energy of adsorption by up to 0.02 eV (0.9%), a wider cell (where the site was the same) by 0.02 eV (0.9%), and more held layers by 0.02 eV (1.2%), where the percentages are of those energies' mean size.", "method": "Plane-wave PAW DFT in our DFT code. rev-vdW-DF2 made the structures and vibrations, from starts that learned potentials proposed, and r²SCAN+rVV10, optB88-vdW and RPBE are single points on those structures. optB88-vdW is close kin to rev-vdW-DF2, so their agreement shows little. RPBE has no dispersion, so it binds large fragments too weakly, to the slab and to each other. A star marks what is adsorbed. Energies are electronic, with no zero-point energy unless they say so. PET-MAD ran with D3 dispersion. The slab is Al48Ru36, with its lowest 48 atoms held, in a cell of 1.07 nm² by 25 Å, with a dipole correction. Its k-mesh is 2×2 shifted for structures and 3×3 for energies, which are extrapolated from a Gaussian smearing of 0.2 eV. Each energy had a search for lower electronic states. rev-vdW-DF2's also tested for a magnet, and the other methods have spin only where it found one. Each layer is the lowest that was found with every copy whole and touching the slab, and with no atom of the slab over about 1.8 Å from its site. It has to repeat with the cell, so an order that doesn't fit is missed. Copies may not come within bonding distance, of about 1.25 single bonds, except by metal, Si or B atoms, or as bare P. Nothing here tests a layer against breaking up, or against a compound of the film.", "known_errors": ["Against 9 binding energies of H, O and small molecules on Ru, Rh and Ir, derived from measurements, the mean absolute error was 0.33 eV (29% of the mean size) in rev-vdW-DF2, 0.49 (43%) in r²SCAN+rVV10, 0.33 (29%) in optB88-vdW and 0.29 (25%) in RPBE. In rev-vdW-DF2, all of them were too strong. RPBE's error is mostly that of NH₃ and two alkanes, which it binds too weakly or not at all. In rev-vdW-DF2, 7 differences between them of over 0.2 eV (0.61 on average) were 25% off, and 100% had the right sign. So rev-vdW-DF2 missed our pass mark (0.2 eV and 25%, with differences under 50% off and 85% right in sign). Trends between faces are barely tested. No measured case had a halogen, a precursor or a large ligand, or was on Mo or a compound.", "Against the 7 densest layers seen in vacuum on Ru and Rh, the mean absolute error was 0.10 of a layer (17% of the mean size) in rev-vdW-DF2, 0.14 (23%) in r²SCAN+rVV10, 0.10 (17%) in optB88-vdW and 0.08 (14%) in RPBE. Ours end where one more molecule binds by under 30 kT, partly at assumed temperatures, and Cl's and Br's were 56% and 31% too dense in rev-vdW-DF2, though slow sticking may limit the measured ones. Against 2 measured falls of binding with coverage on Ru, the mean absolute error was 0.18 eV (41% of the mean size) in rev-vdW-DF2, 0.15 (34%) in r²SCAN+rVV10, 0.18 (40%) in optB88-vdW and 0.07 (16%) in RPBE. So rev-vdW-DF2 met our pass mark (20% in the layers, and 0.2 eV and 50% in the falls). No measured case was of a large ligand, or on Mo or a compound.", "For 42 random fragments and faces, a search twice as long from another seed differed by 0.010 eV a copy on average over 216 counts (4% of their mean change with coverage), and 0.24 at worst, where no atom of the slab had moved by over 0.8 Å. Where one had, it was 0.037 eV a copy on average over 69 counts (11% of their mean change with coverage), and 0.23 at worst.", "In 54 random cases with no spin in the narrower cells, VASP's r²SCAN+rVV10 gave the changes in a copy's mean energy with coverage within 0.011 eV of this program's on average (2.4% of their mean size), and 0.05 eV at worst."], "search": "At each count the learned potential PET-MAD began 64 to 112 relaxations, of ordered and random arrangements and of changes to the lowest. Another learned potential also ranked the lowest, with short anneals. DFT relaxed up to 4 of each count, and a lower one may exist.", "reaction": "PH3(g) → P* + 1.5 H2(g)", "how_to_read": "A further copy's energy is the mean for those added since the row before. Structures have z from the clean slab's highest atom. Only the last listed copy vibrates, with everything else still, and it needn't be a typical one.", "clean_face_in_rev-vdW-DF2": {"sides_Å": [[10.79, 0.0], [-4.15, 9.96]], "repeats_of_its_smallest_cell": 12, "work_function_eV": 3.36, "highest_atoms_Å": "Ru 2.91 7.06 -1.26; Ru 5.40 5.40 -1.26; Ru 7.89 3.74 -1.26; Ru -1.25 6.23 -1.26; Ru 1.25 4.57 -1.26; Ru 3.74 2.91 -1.26; Ru 6.23 1.25 -1.26; Ru 4.57 9.55 -1.26; Ru -0.42 2.08 -1.26; Ru 2.08 0.42 -1.26; Ru 0.42 8.72 -1.26; Ru 7.06 7.89 -1.26; Al 2.49 9.13 0.00; Al 4.98 7.47 0.00; Al 7.47 5.81 0.00; Al -1.66 8.30 0.00; Al 0.83 6.64 0.00; Al 3.32 4.98 0.00; Al 5.81 3.32 0.00; Al 8.30 1.66 0.00; Al -0.83 4.15 0.00; Al 1.66 2.49 0.00; Al 4.15 0.83 0.00; Al 0.00 0.00 0.00"}, "layers": [{"copies": 1, "per_nm²": 0.9, "each_further_copy_eV": {"rev-vdW-DF2": -1.32, "r²SCAN+rVV10": -1.3, "optB88-vdW": -1.29, "RPBE": -1.11, "range": "0.21 eV, 17% of their mean size (0.03 eV without RPBE)", "signs": "agree"}, "in_rev-vdW-DF2": {"copies_by_their_bonds": {"P to 4 Al and 1 Ru": 1}, "bonds_to_the_slab_Å": {"P–Al": "2.49", "P–Ru": "2.80"}, "mean_bader_charge_e": -1.75, "work_function_eV": 3.86, "largest_move_of_a_slab_atom_Å": 0.1, "the_last_copy's_wavenumbers_cm-1": "185 187 255", "structure_Å": "P 2.90 7.05 1.44"}}, {"copies": 4, "per_nm²": 3.7, "each_further_copy_eV": {"rev-vdW-DF2": -1.07, "r²SCAN+rVV10": -1.04, "optB88-vdW": -1.05, "RPBE": -0.82, "range": "0.25 eV, 25% of their mean size (0.03 eV without RPBE)", "signs": "agree"}, "mean_of_all_copies_eV": {"rev-vdW-DF2": -1.13, "r²SCAN+rVV10": -1.1, "optB88-vdW": -1.11, "RPBE": -0.9}, "in_rev-vdW-DF2": {"copies_by_their_bonds": {"P to 4 Al and 1 Ru": 4}, "bonds_to_the_slab_Å": {"P–Al": "2.46 to 2.51", "P–Ru": "2.77"}, "to_the_nearest_other_copy_Å": "4.28 to 4.29", "mean_bader_charge_e": -1.67, "work_function_eV": 4.88, "largest_move_of_a_slab_atom_Å": 0.13, "the_last_copy's_wavenumbers_cm-1": "187 197 256", "structure_Å": "P 3.77 2.88 1.44; P 2.87 7.08 1.44; P -0.45 2.10 1.44; P 7.09 7.87 1.44"}}, {"copies": 6, "per_nm²": 5.6, "each_further_copy_eV": {"rev-vdW-DF2": -0.33, "r²SCAN+rVV10": -0.26, "optB88-vdW": -0.29, "RPBE": 0.01, "range": "0.34 eV, 153% of their mean size (0.07 eV without RPBE)", "signs": "too near zero to tell"}, "mean_of_all_copies_eV": {"rev-vdW-DF2": -0.86, "r²SCAN+rVV10": -0.82, "optB88-vdW": -0.84, "RPBE": -0.59}, "in_rev-vdW-DF2": {"copies_by_their_bonds": {"P to 4 Al and 1 Ru": 6}, "bonds_to_the_slab_Å": {"P–Al": "2.42 to 2.54", "P–Ru": "2.73 to 2.77"}, "to_the_nearest_other_copy_Å": "3.30 to 4.13", "mean_bader_charge_e": -1.59, "work_function_eV": 5.17, "largest_move_of_a_slab_atom_Å": 0.18, "the_last_copy's_wavenumbers_cm-1": "194 198 257", "structure_Å": "P 7.06 7.89 1.44; P 3.74 2.90 1.44; P 3.03 6.97 1.43; P 0.29 8.80 1.43; P 7.76 3.82 1.43; P -0.29 1.99 1.43"}}, {"copies": 10, "per_nm²": 9.3, "each_further_copy_eV": {"rev-vdW-DF2": -0.26, "r²SCAN+rVV10": -0.24, "optB88-vdW": -0.16, "RPBE": 0.18, "range": "0.44 eV, 210% of their mean size (0.10 eV without RPBE)", "signs": "differ, but only by RPBE's"}, "mean_of_all_copies_eV": {"rev-vdW-DF2": -0.62, "r²SCAN+rVV10": -0.59, "optB88-vdW": -0.57, "RPBE": -0.28}, "in_rev-vdW-DF2": {"copies_by_their_bonds": {"P to 4 Al and 1 Ru": 6, "P to 1 Al": 2, "P to 3 Al and 1 Ru": 2}, "bonds_to_the_slab_Å": {"P–Al": "2.37 to 2.94", "P–Ru": "2.43 to 2.84"}, "to_the_nearest_other_copy_Å": "2.21 to 3.35", "contacts_of_bonding_length_between_copies": {"P–P": 6}, "mean_bader_charge_e": -0.94, "work_function_eV": 5.07, "largest_move_of_a_slab_atom_Å": 0.31, "the_last_copy_is_bonded": "P to 3 Al and 1 Ru", "the_last_copy's_wavenumbers_cm-1": "176 211 296", "structure_Å": "P 4.51 1.26 2.46; P -1.38 6.31 1.40; P 2.86 8.79 2.42; P 6.39 1.54 1.30; P 2.64 6.75 1.50; P 3.55 3.04 1.52; P 6.54 8.19 1.58; P 4.65 9.46 1.31; P -0.18 2.24 1.46; P 7.50 3.56 1.52"}}, {"copies": 12, "per_nm²": 11.2, "each_further_copy_eV": {"rev-vdW-DF2": -0.19, "r²SCAN+rVV10": -0.16, "optB88-vdW": -0.06, "RPBE": 0.3, "range": "0.49 eV, 276% of their mean size (0.13 eV without RPBE)", "signs": "differ, but only by RPBE's"}, "mean_of_all_copies_eV": {"rev-vdW-DF2": -0.55, "r²SCAN+rVV10": -0.52, "optB88-vdW": -0.48, "RPBE": -0.19}, "in_rev-vdW-DF2": {"copies_by_their_bonds": {"P to 4 Al and 1 Ru": 9, "P to 1 Al": 3}, "bonds_to_the_slab_Å": {"P–Al": "2.35 to 2.95", "P–Ru": "2.42 to 2.90"}, "to_the_nearest_other_copy_Å": "2.18 to 3.27", "contacts_of_bonding_length_between_copies": {"P–P": 9}, "mean_bader_charge_e": -0.82, "work_function_eV": 4.91, "largest_move_of_a_slab_atom_Å": 0.31, "the_last_copy_is_bonded": "P to 1 Al", "the_last_copy's_wavenumbers_cm-1": "149 256 342", "structure_Å": "P 3.80 3.15 1.45; P 3.08 6.95 1.46; P 6.86 7.64 1.53; P 7.80 3.70 1.46; P 6.14 0.95 1.23; P -1.09 4.36 2.46; P -1.89 8.09 2.40; P -0.91 6.30 1.44; P 1.85 0.60 1.38; P 0.62 9.10 1.44; P -0.05 1.82 1.41; P 7.77 1.68 2.47"}}, {"copies": 14, "per_nm²": 13.0, "each_further_copy_eV": {"rev-vdW-DF2": -0.34, "r²SCAN+rVV10": -0.32, "optB88-vdW": -0.31, "RPBE": 0.07, "range": "0.41 eV, 158% of their mean size (0.03 eV without RPBE)", "signs": "differ, but only by RPBE's"}, "mean_of_all_copies_eV": {"rev-vdW-DF2": -0.52, "r²SCAN+rVV10": -0.49, "optB88-vdW": -0.46, "RPBE": -0.15}, "in_rev-vdW-DF2": {"copies_by_their_bonds": {"P to 4 Al and 1 Ru": 6, "P to 1 Al": 6, "P to 3 Al and 1 Ru": 2}, "bonds_to_the_slab_Å": {"P–Al": "2.30 to 2.94", "P–Ru": "2.47 to 2.94"}, "to_the_nearest_other_copy_Å": "2.16 to 2.31", "contacts_of_bonding_length_between_copies": {"P–P": 16}, "mean_bader_charge_e": -0.58, "work_function_eV": 4.9, "largest_move_of_a_slab_atom_Å": 0.23, "the_last_copy_is_bonded": "P to 4 Al and 1 Ru", "the_last_copy's_wavenumbers_cm-1": "207 240 297", "structure_Å": "P 8.75 -0.34 1.38; P 7.05 7.48 1.36; P 3.72 3.43 1.46; P -0.87 1.62 1.65; P 6.06 1.30 1.42; P -1.13 6.19 1.71; P 2.64 9.50 2.43; P 5.69 3.27 2.40; P 0.90 4.47 1.36; P 0.97 6.41 2.40; P 5.18 7.72 2.41; P 1.81 2.73 2.39; P -1.97 8.19 2.46; P 2.28 0.31 1.53"}}, {"copies": 16, "per_nm²": 14.9, "each_further_copy_eV": {"rev-vdW-DF2": 0.28, "r²SCAN+rVV10": 0.46, "optB88-vdW": 0.36, "RPBE": 0.8, "range": "0.52 eV, 109% of their mean size (0.18 eV without RPBE)", "signs": "agree"}, "mean_of_all_copies_eV": {"rev-vdW-DF2": -0.42, "r²SCAN+rVV10": -0.37, "optB88-vdW": -0.35, "RPBE": -0.03}, "in_rev-vdW-DF2": {"copies_by_their_bonds": {"P to 4 Al and 1 Ru": 8, "P to 1 Al": 5, "no bond to the slab": 2, "P to 3 Al and 1 Ru": 1}, "bonds_to_the_slab_Å": {"P–Al": "2.32 to 2.98", "P–Ru": "2.40 to 2.84"}, "to_the_nearest_other_copy_Å": "2.19 to 2.35", "contacts_of_bonding_length_between_copies": {"P–P": 19}, "mean_bader_charge_e": -0.55, "work_function_eV": 4.85, "largest_move_of_a_slab_atom_Å": 0.34, "the_last_copy_is_bonded": "P to 4 Al and 1 Ru", "the_last_copy's_wavenumbers_cm-1": "203 245 310", "structure_Å": "P 7.70 5.76 2.41; P 4.65 9.18 1.37; P -1.34 6.67 1.41; P 3.09 7.44 1.46; P 1.34 1.47 2.43; P 8.25 3.80 1.53; P -0.95 10.14 2.41; P 8.26 1.77 2.40; P 0.63 6.63 2.39; P 3.88 3.17 1.45; P 1.09 4.68 1.48; P 6.35 1.08 1.52; P 4.76 1.69 2.91; P 2.21 3.46 2.92; P 6.79 8.34 1.48; P 5.19 4.99 1.56"}}, {"copies": 18, "per_nm²": 16.7, "each_further_copy_eV": {"rev-vdW-DF2": 0.1, "r²SCAN+rVV10": 0.21, "optB88-vdW": 0.19, "RPBE": 0.56, "range": "0.46 eV, 174% of their mean size (0.11 eV without RPBE)", "signs": "agree"}, "mean_of_all_copies_eV": {"rev-vdW-DF2": -0.36, "r²SCAN+rVV10": -0.31, "optB88-vdW": -0.29, "RPBE": 0.03}, "in_rev-vdW-DF2": {"copies_by_their_bonds": {"P to 1 Al": 8, "P to 4 Al and 1 Ru": 6, "P to 2 Al": 2, "no bond to the slab": 1, "P to 3 Al and 1 Ru": 1}, "bonds_to_the_slab_Å": {"P–Al": "2.30 to 2.96", "P–Ru": "2.45 to 2.86"}, "to_the_nearest_other_copy_Å": "2.16 to 2.23", "contacts_of_bonding_length_between_copies": {"P–P": 23}, "mean_bader_charge_e": -0.43, "work_function_eV": 4.93, "largest_move_of_a_slab_atom_Å": 0.36, "the_last_copy_is_bonded": "P to 1 Al", "the_last_copy's_wavenumbers_cm-1": "180 288 362", "structure_Å": "P -1.99 4.41 2.94; P -1.25 6.18 1.53; P 6.23 1.18 1.44; P 6.49 6.17 2.59; P -0.78 2.68 2.20; P 3.96 3.00 1.28; P 7.11 8.00 1.58; P 1.48 4.63 1.51; P 4.38 6.74 2.30; P -1.68 8.15 2.45; P 2.73 9.30 2.42; P 3.47 4.73 2.58; P 4.57 9.62 1.30; P 6.40 9.91 2.43; P 0.74 6.41 2.49; P 1.38 2.65 2.52; P 7.44 3.31 1.55; P 4.27 1.18 2.43"}}, {"copies": 24, "per_nm²": 22.3, "each_further_copy_eV": {"rev-vdW-DF2": 1.22, "r²SCAN+rVV10": 1.19, "optB88-vdW": 1.56, "RPBE": 1.74, "range": "0.55 eV, 39% of their mean size (0.37 eV without RPBE)", "signs": "agree"}, "mean_of_all_copies_eV": {"rev-vdW-DF2": 0.03, "r²SCAN+rVV10": 0.07, "optB88-vdW": 0.17, "RPBE": 0.46}, "in_rev-vdW-DF2": {"copies_by_their_bonds": {"P to 4 Al and 1 Ru": 12, "P to 1 Al": 12}, "bonds_to_the_slab_Å": {"P–Al": "2.45 to 2.66", "P–Ru": "2.76 to 2.77"}, "to_the_nearest_other_copy_Å": "2.28", "contacts_of_bonding_length_between_copies": {"P–P": 48}, "mean_bader_charge_e": -0.36, "work_function_eV": 4.02, "largest_move_of_a_slab_atom_Å": 0.1, "the_last_copy_is_bonded": "P to 4 Al and 1 Ru", "the_last_copy's_wavenumbers_cm-1": "211 360 363", "structure_Å": "P 5.40 5.39 1.51; P 3.32 4.98 2.35; P 7.47 5.81 2.35; P 4.15 0.83 2.35; P 8.30 1.66 2.35; P -0.83 4.15 2.35; P 2.49 9.13 2.35; P 4.98 7.47 2.35; P 1.66 2.49 2.35; P 1.25 4.56 1.50; P 0.42 8.71 1.50; P 2.91 7.05 1.51; P 2.08 0.41 1.51; P -1.25 6.22 1.50; P 7.06 7.88 1.51; P 4.57 9.54 1.51; P -0.41 2.07 1.51; P 10.79 0.00 2.35; P 0.83 6.64 2.35; P -1.66 8.30 2.35; P 6.23 1.24 1.50; P 5.81 3.32 2.35; P 7.89 3.73 1.50; P 3.74 2.90 1.50"}}], "denser_layers": "With 25 copies PET-MAD's relaxations left no such layer: a copy rose out of contact with the slab (32 starts). DFT didn't try that count. So the last row is where the search ended, and a real layer may saturate before or after it.", "lower_structures": ["In rev-vdW-DF2, with 16 in the cell, a start in which a copy rose out of contact with the slab ended 0.17 eV a cell lower, so that layer is at best metastable."], "whether_the_methods_agree_on_further_copies": {"margin_eV": 0.05, "on_each_member's_sign": {"agree": 5, "disagree": 3, "too_close_to_tell": 1}, "on_each_pair's_order": {"agree": 34, "disagree": 1, "too_close_to_tell": 1}}, "notes_on_the_results": {"doubts": ["The layer of 22 has no energy. In DFT a copy rose out of contact with the slab."]}, "run_times": ["a search for a fragment's layers with the learned potential PET-MAD (109 atoms): 2,843 s on 16 vCPUs (AMD EPYC).", "anneals by molecular dynamics, and relaxations with a learned potential, and not DFT, 10 runs (85 to 108 atoms): 77 to 135 s each on one shared H100.", "relaxations with a learned potential, and not DFT, 10 runs (85 to 108 atoms): 1 to 2 s each on one shared H100.", "rev-vdW-DF2 relaxation of a slab in our DFT code, 37 runs (84 to 108 atoms): 28 to 431 s each on 16 vCPUs (AMD EPYC, Intel Xeon).", "rev-vdW-DF2 single point on a slab in our DFT code, with a search for lower electronic states, 11 runs (84 to 108 atoms): 19 to 527 s each on 16 vCPUs (AMD EPYC).", "r²SCAN+rVV10 single point on a slab in our DFT code, with a search for lower electronic states, 10 runs (84 to 108 atoms): 89 to 209 s each on 16 vCPUs (AMD EPYC).", "optB88-vdW single point on a slab in our DFT code, with a search for lower electronic states, 10 runs (84 to 108 atoms): 41 to 85 s each on 16 vCPUs (AMD EPYC, Intel Xeon).", "RPBE single point on a slab in our DFT code, with a search for lower electronic states, 10 runs (84 to 108 atoms): 21 to 48 s each on 16 vCPUs (AMD EPYC).", "rev-vdW-DF2 force constants of an adsorbate by finite differences in our DFT code, 9 runs (85 to 108 atoms): 85 to 123 s each on 16 vCPUs (AMD EPYC)."]}